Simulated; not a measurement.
{"material": "amorphous Ta₇₀Hf₂₂Nb₈ oxide", "nominal_atomic_percent": {"Hf": 6.49, "Nb": 2.36, "O": 70.5, "Ta": 20.65}, "how_its_cells_were_made": "The learned potential PET-MAD-S 1.6 cooled 6 melts of about 100 atoms (starting temperature 4300 to 4500 K) at 94 to 99 K/ps, with its pressure corrected to DFT's, to 45% of their starting temperature, and then to 300 K in a few ps. VASP, in r²SCAN+rVV10 without spin, then relaxed each glass's atoms and volume at 0 K. Springs kept the hot anions from pairing. So fast a quench leaves more disorder than a real glass has, and the composition may really crystallise or unmix.", "cell": "Number 5 of 6. One cell's values scatter about the glass's.", "atoms_in_the_cell": {"Hf": 6, "Nb": 3, "O": 72, "Ta": 21}, "structure": {"method": "A learned potential's quench, last relaxed in r²SCAN+rVV10 by our DFT code.", "cubic_cell_side_angstrom": 11.177, "positions_angstrom": {"Hf": [[4.46, 3.02, 6.06], [9.03, 9.8, 3.7], [5.27, 6.14, 5.47], [8.1, 3.93, 5.99], [2.3, 5.33, 6.3], [0.87, 5.89, 11.07]], "Nb": [[2.76, 8.3, 7.67], [8.57, 7.84, 6.24], [10.33, 0.78, 9.38]], "O": [[0.19, 10.03, 3.77], [4.93, 7.91, 1.48], [6.11, 5.66, 8.91], [8.94, 5.89, 8.87], [9.26, 5.63, 6.36], [7.3, 1.97, 5.89], [4.06, 1.0, 6.17], [9.95, 3.01, 2.05], [2.63, 4.64, 10.42], [10.23, 7.85, 7.3], [1.09, 4.11, 1.03], [0.17, 6.45, 1.84], [9.5, 8.7, 2.02], [7.43, 2.34, 1.81], [8.93, 0.01, 2.12], [9.76, 2.83, 6.31], [5.24, 2.45, 4.24], [5.64, 8.31, 9.83], [9.91, 10.86, 5.53], [7.84, 9.57, 5.81], [6.81, 10.03, 0.59], [3.72, 7.05, 6.46], [4.71, 6.15, 11.15], [6.61, 4.95, 1.64], [1.4, 9.31, 6.68], [1.4, 6.73, 7.73], [0.83, 11.15, 9.72], [9.46, 8.0, 4.63], [9.27, 0.38, 7.93], [2.91, 1.63, 10.96], [7.83, 3.66, 10.82], [6.98, 9.17, 3.24], [3.97, 10.12, 2.99], [7.88, 8.27, 8.2], [3.98, 9.91, 0.27], [1.96, 8.35, 2.85], [10.46, 2.63, 9.43], [5.43, 2.24, 7.91], [7.82, 0.32, 4.33], [3.62, 6.98, 9.05], [6.1, 4.38, 6.13], [0.0, 5.08, 9.33], [4.28, 3.92, 1.65], [0.42, 4.59, 6.72], [3.73, 4.53, 7.7], [8.87, 5.82, 2.44], [9.24, 0.47, 10.78], [2.17, 0.0, 4.59], [2.32, 3.15, 6.08], [4.98, 3.55, 10.24], [3.82, 4.78, 5.06], [2.29, 7.27, 0.16], [6.66, 11.03, 7.51], [3.81, 0.29, 9.13], [2.12, 2.25, 2.22], [0.68, 0.99, 6.89], [6.13, 0.47, 2.35], [1.7, 10.8, 1.17], [7.9, 7.2, 0.0], [5.49, 6.48, 3.59], [7.99, 3.45, 8.33], [1.47, 6.7, 5.04], [9.71, 4.94, 0.29], [3.06, 5.88, 2.51], [0.27, 1.97, 4.31], [4.13, 9.54, 7.22], [6.75, 1.23, 10.33], [10.67, 7.34, 10.79], [7.0, 6.89, 6.02], [7.94, 3.58, 3.92], [2.64, 9.16, 9.45], [0.81, 4.6, 3.75]], "Ta": [[2.59, 10.96, 10.55], [6.88, 1.88, 3.69], [3.93, 8.04, 10.82], [4.8, 0.13, 7.57], [9.32, 4.22, 9.69], [10.66, 6.08, 7.68], [9.51, 7.14, 1.1], [5.65, 9.67, 2.13], [0.67, 10.66, 5.59], [0.44, 2.66, 6.04], [4.26, 5.17, 9.38], [2.07, 10.19, 2.9], [7.66, 0.49, 0.9], [6.48, 2.76, 9.42], [0.51, 3.12, 2.73], [1.5, 6.53, 3.2], [7.11, 7.23, 9.46], [4.97, 5.81, 1.9], [2.86, 3.26, 0.7], [8.38, 4.17, 1.67], [8.13, 0.25, 6.34]]}}, "density": {"method": "The volume that VASP's r²SCAN+rVV10 gave after the learned potential's quench.", "known_error": "It was 4% from the measured density (root mean square) in 45 oxide glasses and dense films.", "g_per_cm3": 7.49}, "thermal_conductivity": {"method": "Calculated by the harmonic theory of Allen and Feldman, in r²SCAN+rVV10 without spin, by our plane-wave PAW DFT code. That relaxed the cell's atoms again at its volume, to 0.003 eV/Å, and found its force constants by perturbation theory, at 500 eV and Γ. They were interpolated to 4×4×4 wavevectors, with the long-ranged forces of the Born charges. A mode's diffusivity sums its couplings to the others by the heat flux, and we gave that sum's delta function a Gaussian's standard deviation of 1.1 meV, which is four spacings of the lower half of the modes. The modes have Bose–Einstein statistics, and the structure is frozen at every temperature. Anharmonicity, the long free paths of sound waves, any electrons' heat and a film's interfaces are left out.", "known_error": "It usually reads low, and it failed its check on films. For about 55 bulk oxide glasses at room temperature, it gave a median 0.8 of the measured value, and 0.65 to 1.1 for eight in ten. About a quarter of those were measured as diffusivities, which we multiplied by our own heat capacities. For 19 oxide and nitride films the median was 0.8 too, but that range was 0.5 to 1.6, and it predicted the changes between one laboratory's films no better than assuming none. In–Zn and In–Ga–Zn oxides read 0.45 to 0.75, and no oxide of Hf or Zr could be checked. Other temperatures are nearly unchecked, and the cold values can be much lower still, as Si₃N₄'s was at 100 K.", "cautions": ["Some of these results are doubtful; see the notes after them."], "at_300_k_w_per_m_k": 0.711, "along_x_y_and_z_at_300_k_w_per_m_k": [0.799, 0.685, 0.649], "by_temperature_w_per_m_k": {"100 K": 0.374, "150 K": 0.501, "200 K": 0.593, "250 K": 0.661, "300 K": 0.711, "400 K": 0.777, "500 K": 0.816, "600 K": 0.84}, "notes_on_the_results": {"cautions": ["In this cell, some interpolated modes away from Γ are imaginary, and are left out."]}}, "dielectric_response": {"method": "Perturbation theory in r²SCAN+rVV10 by our DFT code, on a shifted 2×2×2 mesh, with the ions' part from the harmonic modes at Γ. One soft mode can dominate that part in a cell.", "known_error": "These weren't themselves checked against measurements. In 356 oxide cells both constants were a median 2% above those of a method in VASP, whose static constant erred by about 25% against measured oxides. That one was 1.6 to 1.8 times too high for five of nine films with much La or Zr, and only 0.4 to 0.6 of the four highest measured constants, those of Nb₂O₅, SrTa₂O₆, LaLuO₃ and a bismuth borate.", "electronic_dielectric_constant": 4.32, "static_dielectric_constant": 24.4, "mean_born_charges_e": {"Hf": 5.41, "Nb": 6.45, "O": -2.46, "Ta": 5.98}}, "run_times": ["r²SCAN+rVV10 relaxation, perturbation theory with a field and Allen–Feldman sums in our DFT code (102 atoms): 860 s on 16 vCPUs (AMD EPYC)."]}